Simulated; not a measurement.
{"formula": "Hf3ZrCN3", "space_group": "Pm-3m", "property": "orbital make-up of the electronic states", "method": {"name": "r²SCAN, with Löwdin's projections of the states", "program": "our DFT code", "known_error": "In our tests on 61 crystals, our DFT code and VASP agreed within 0.05 eV on a centre and 1 point on a share nine times in ten, but another choice of orbitals often changes a share by 10 to 60% of itself, and typically moves a centre by 0.1 eV, or by 0.3 for an early metal's d and 0.7 for a metal's p."}, "notes": ["Our DFT code projects the states on free atoms' orbitals, made orthogonal by Löwdin's method, and our own script averages over energy, so counts and shares are approximate.", "A shell's centre is the mean energy of the middle 80% of its filled states, over all its element's atoms, and its marks are the means around their 10% and 90% points. Its count includes its share of the bonds, so a formally empty shell has one too.", "What a shell has below the lowest energy that is counted, as in the 2s bands of N, O and F, is left out, so its count can be short.", "Energies are from the Fermi level, and states are counted down to −12 eV. A shell may have gaps between its marks, so its centre is a mean and needn't be a level. Weight in a distant band can pull a mark far out, and the centre too.", "Densities of states are of both spins, and are converged to about 5%, except beside narrow peaks and in dips. Those at the Fermi level are averaged over about 0.1 eV, so beside a steep edge they take in its tail.", "The rest of the states lies in shells that aren't named, such as most elements' outer s, or in no orbital, as between the atoms. Most metals' empty p shells aren't projected on, so their neighbours' counts and shares take in part of that weight.", "These states are calculated without spin–orbit coupling, which would split Hf 5d."], "values": {"filled_shells": {"Hf 5d": {"electrons_per_atom": 2.4, "centre_eV": -4.54, "lower_mark_eV": -7.3, "upper_mark_eV": -0.9}, "Zr 4d": {"electrons_per_atom": 2.4, "centre_eV": -4.45, "lower_mark_eV": -7.1, "upper_mark_eV": -0.5}, "C 2p": {"electrons_per_atom": 3.4, "centre_eV": -4.12, "lower_mark_eV": -6.1, "upper_mark_eV": -2.1}, "N 2p": {"electrons_per_atom": 4.1, "centre_eV": -5.54, "lower_mark_eV": -7.1, "upper_mark_eV": -3.8}}, "states_at_the_fermi_level_per_eV_per_atom": 0.27, "mean_states_per_eV_per_atom_in_ranges_from_the_fermi_level": {"−1.5 to 0 eV": 0.2, "−0.3 to 0 eV": 0.25, "0 to 0.3 eV": 0.28, "0 to 1.5 eV": 0.34}, "shares_at_the_fermi_level_percent": {"Hf 5d": 52, "Zr 4d": 25, "N 2p": 13, "C 2p": 6, "the rest": 4}, "states_at_the_fermi_level_per_eV_per_atom_of_its_element": {"Hf 5d": 0.37, "Zr 4d": 0.54, "C 2p": 0.12, "N 2p": 0.095}}, "structure": {"cell": {"a": 4.569}, "sites": [["Hf", "3c", 0, 0.5, 0.5], ["Zr", "1a", 0, 0, 0], ["C", "1b", 0.5, 0.5, 0.5], ["N", "3d", 0.5, 0, 0]], "relaxed_in": "r²SCAN", "starting_structure": "a calculated one, made by putting other elements into a structure from the Materials Project or the Crystallography Open Database and relaxing it with the learned potential PET-OMat"}, "ground_state": {"method": "r²SCAN", "program": "our DFT code", "energy_above_hull_meV_per_atom": 25, "magnetic_order": "none"}, "notes_on_the_results": {"notes": ["Within 1.5 eV of the Fermi level the density of states, per eV and atom and averaged over about 0.1 eV, is highest (0.41) at +1.25 eV. Within 1.5 eV of the Fermi level it is lowest (0.16) at −1.20 eV."]}, "run_times": {"this_property": ["Our DFT code, r²SCAN single point with density of states (8 atoms, 8×8×8 k-mesh, 15×15×15 k-mesh for the density of states): 21 s on 4 vCPUs (AMD EPYC)."]}}